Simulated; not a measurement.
{"formula": "La2SnP", "space_group": "Cmcm", "property": "plasma frequency and Fermi velocity", "method": {"name": "r²SCAN+rVV10", "program": "The DFT code and BoltzTraP2 26.3.1", "known_error": "In our tests on 28 metals, its plasma frequencies missed the measured ones by 13% in the median and were mostly too high, most of all in the magnets Fe and FeSn, at 1.7 and 2.6 times the measured."}, "notes": ["BoltzTraP2 interpolated the bands from 398 irreducible k-points. The sums over the Fermi surface are at 300 K, without spin–orbit coupling. The plasma frequency is Drude's, unscreened. All electrons are taken to have one mean free path λ, which isn't calculated. Correlations that make electrons heavier are left out."], "values": {"plasma_frequency_eV": 2.26, "rms_fermi_velocity_1e5_m_per_s": 3.57, "resistivity_times_mean_free_path_1e-16_ohm_m2": 37.3, "lowest_plasma_frequency_eV": 1.72, "highest_plasma_frequency_eV": 2.87, "resistivity_times_mean_free_path_along_best_axis_1e-16_ohm_m2": 22.1, "resistivity_times_mean_free_path_along_worst_axis_1e-16_ohm_m2": 65.7}, "structure": {"cell": {"a": 4.523, "b": 24.31, "c": 4.348}, "sites": [["La", "4c", 0, 0.0716, 0.25], ["La", "4c", 0, 0.3095, 0.25], ["Sn", "4c", 0, 0.4584, 0.25], ["P", "4c", 0, 0.1898, 0.25]], "relaxed_in": "r²SCAN+rVV10", "starting_structure": "a calculated one from the Alexandria database"}, "ground_state": {"method": "r²SCAN+rVV10", "program": "dft", "energy_above_hull_meV_per_atom": 27, "magnetic_order": "none"}, "notes_on_the_results": {"notes": ["The plasma frequency is 2.87 eV along c, 2.03 along a and 1.72 along b, with a root mean square of 2.26. On their own k-mesh, these sums have 0.46 states per eV and atom at the Fermi level.", "The resistivity times λ is 22.1 × 10⁻¹⁶ Ω m² along c, 50.0 along a and 65.7 along b, with a harmonic mean of 37.3."]}, "run_times": {"this_property": ["r²SCAN+rVV10 single point with band energies, 5 runs (8 atoms, 243 k-points): from 12 s (bands at 68 k-points) to 19 s (bands at 320 k-points) on 16 vCPUs, summing to 73 s.", "BoltzTraP2, band interpolation and Boltzmann transport, 3 runs (8 atoms, 5 bands): from 3 s (68 irreducible k-points) to 4 s (398 irreducible k-points) on 4 vCPUs (AMD EPYC), summing to 11 s.", "Together these used 20 vCPU-minutes."]}}